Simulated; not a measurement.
{"formula": "PdGaF6", "space_group": "P-1", "property": "lattice thermal conductivity", "of": {"temperature_K": 600}, "method": {"name": "the phonons' Boltzmann equation with three-phonon, four-phonon and isotope scattering but none by spins, and wave-like tunnelling between branches, on forces from r²SCAN", "program": "The DFT code, phono3py 4.13 and FourPhonon 1.3, with our own scripts for the force constants", "known_error": "In our test of r²SCAN near 300 K on 7 crystals with such strongly damped phonons, it was typically a factor of 1.4 from the measured value, and mostly too low. None of those was a metal or a magnet, or held hydrogen."}, "notes": ["The crystal is taken as perfectly ordered, and any mixing of its elements on one kind of site, as in a solid solution, would usually lower the conductivity, and greatly if their masses differ widely.", "The conductivity is a mean over directions, for the perfect lattice as it is at 0 K, whether or not that survives to this temperature.", "The force constants were fitted to the forces in 86 randomly displaced supercells, with Born charges found by perturbation theory with PBEsol+U, on the crystal as relaxed in that, with a U of 3.5 eV on Pd.", "The forces are those of the antiferromagnetic state that was calculated, at 0 K. Heat that the spins carry is left out, and so is their scattering of phonons. That scattering would lower the lattice's part, above all where the spins are disordered. In our test at 300 K, MnF₂, MnO and MnTe, and NiO and Fe₂O₃ with a U, came out at 0.7 to 1.4 times their measured conductivities, but Cr₂O₃ at 3.4 times.", "The strongest bonds set the cubic forces' share, which says little of a loosely held atom.", "The carriers' medians are weighted by the heat that each mode carries, and that of the free path needn't be the product of the other two. These medians follow whichever modes still carry the heat, so more scattering can raise them.", "Branches are counted from the lowest at each wavevector.", "The phonons' mesh has 1,331 wavevectors, and a listed mode's share of the heat is that of all its equivalent wavevectors together. The modes nearest Γ also stand for the longer waves that the mesh misses, so their shares, and those of the lowest frequencies, depend on the mesh.", "Tunnelling between branches is in the conductivity, and is left out of the shares of the heat and of the medians.", "An element's sites are numbered in the order in which the structure lists them.", "The heat capacity and the diffusivity too are the vibrations' alone.", "Wavevectors q are in the reciprocal axes of the conventional cell.", "The remaining notes are on the crystal's structure and ground state.", "r²SCAN can choose the wrong magnetic order, or give one to a crystal that really has none."], "caution": "Some of these results are doubtful; see the notes after them.", "values": {"conductivity_W_per_m_K": 4.6, "conductivity_by_axis_W_per_m_K": {"a": 4.5, "b": 3.9, "c": 5.6}, "principal_conductivities_W_per_m_K": [3.6, 4.5, 5.7], "isotopically_pure_conductivity_W_per_m_K": 4.6, "conductivity_in_100_nm_grains_W_per_m_K": 3.9, "conductivity_by_axis_within_one_100_nm_grain_W_per_m_K": {"a": 3.8, "b": 3.2, "c": 4.7}, "frequency_below_which_heat_is_carried_in_100_nm_grains_cm-1": {"50%": 72, "90%": 176}, "percent_of_heat_by_the_lowest_three_branches_in_100_nm_grains": 84, "lattice_thermal_diffusivity_mm2_per_s": 1.4, "isochoric_heat_capacity_MJ_per_m3_K": 3.26, "heat_carriers": {"median_free_path_nm": 13, "median_speed_km_per_s": 3.2, "median_lifetime_ps": 3.7, "percent_of_heat_capacity_that_carries_half_the_heat": 1.7}, "frequency_below_which_heat_is_carried_cm-1": {"50%": 64, "90%": 157}, "percent_of_heat_by_frequency_cm-1": {"0 to 25": 11, "25 to 50": 25, "50 to 75": 23, "75 to 100": 20, "100 to 125": 8, "125 to 150": 2, "150 to 175": 2, "175 to 200": 2, "200 to 225": 1, "225 to 250": 1, "over 250": 5}, "percent_of_heat_by_branch": {"1": 36, "2": 32, "3": 19, "4": 1, "5": 1, "6": 2, "7 to 24": 9}, "modes_that_carry_the_most_heat": [{"branch": 2, "at": "q = (1/11, 0, 0)", "equivalent_wavevectors": 2, "frequency_cm-1": 25, "speed_km_per_s": 4.8, "lifetime_ps": 18, "percent_of_heat": 1.2}, {"branch": 1, "at": "q = (1/11, 1/11, 0)", "equivalent_wavevectors": 2, "frequency_cm-1": 20, "speed_km_per_s": 4.4, "lifetime_ps": 20, "percent_of_heat": 1.2}, {"branch": 3, "at": "q = (1/11, 0, 0)", "equivalent_wavevectors": 2, "frequency_cm-1": 28, "speed_km_per_s": 4.8, "lifetime_ps": 17, "percent_of_heat": 1.2}, {"branch": 3, "at": "q = (0, 0, 1/11)", "equivalent_wavevectors": 2, "frequency_cm-1": 30, "speed_km_per_s": 4.7, "lifetime_ps": 19, "percent_of_heat": 1.2}, {"branch": 3, "at": "q = (0, 1/11, 1/11)", "equivalent_wavevectors": 2, "frequency_cm-1": 29, "speed_km_per_s": 4.8, "lifetime_ps": 16, "percent_of_heat": 1.1}, {"branch": 1, "at": "q = (1/11, 0, 0)", "equivalent_wavevectors": 2, "frequency_cm-1": 23, "speed_km_per_s": 4.6, "lifetime_ps": 17, "percent_of_heat": 1.1}, {"branch": 2, "at": "q = (0, 1/11, 1/11)", "equivalent_wavevectors": 2, "frequency_cm-1": 26, "speed_km_per_s": 4.0, "lifetime_ps": 20, "percent_of_heat": 0.9}, {"branch": 1, "at": "q = (0, 1/11, 1/11)", "equivalent_wavevectors": 2, "frequency_cm-1": 23, "speed_km_per_s": 4.0, "lifetime_ps": 19, "percent_of_heat": 0.9}], "heat_capacity_weighted_anharmonic_linewidth_percent_of_frequency": 6.2, "cubic_forces_at_classical_thermal_displacements_percent_of_harmonic": 26, "four_phonon_percent_of_heat_carrying_phonons_scattering": 15, "tunnelling_percent_of_conductivity": 13}, "structure": {"cell": {"a": 4.908, "b": 4.927, "c": 5.304, "alpha": 62.81, "beta": 89.69, "gamma": 61.44}, "sites": [["Pd", "1a", 0, 0, 0], ["Ga", "1f", 0.5, 0, 0.5], ["F", "2i", 0.1132, 0.1437, 0.2526], ["F", "2i", 0.2507, 0.1523, 0.7433], ["F", "2i", 0.4198, 0.4571, 0.2697]], "relaxed_in": "r²SCAN", "starting_structure": "a calculated one from the Alexandria database"}, "ground_state": {"method": "r²SCAN", "program": "dft", "energy_above_hull_meV_per_atom": 53, "magnetic_order": "antiferromagnetic"}, "notes_on_the_results": {"notes": ["The direction of the lowest principal value lies 17° from the normal to a and c.", "The conductivity would be 16% higher without four-phonon scattering, and 1% lower in the relaxation-time approximation.", "Our own correction for the longest sound waves, which phono3py's mesh samples poorly, gives 8% of the conductivity.", "The grains' walls are taken to scatter every phonon. The conductivity in grains includes 0.58 W/(m K) of tunnelling, which was calculated again with the walls' scattering added to the modes' widths. The values by axis within one grain include tunnelling.", "Tunnelling isn't calculated again for the mean values without four-phonon scattering and with one isotope of each element, but is held at 0.58 W/(m K).", "By the fitted force constants, the lowest optical mode at Γ is 143 cm⁻¹, with 100% of its kinetic energy on F (46% on F2 and 43% on F1); and the lowest mode of the waves that double the cell, at q = (0, 1/2, 0), is 63 cm⁻¹, moving the atoms mostly along c, with 42% of its kinetic energy on Pd, 30% on F (16% on F1 and 14% on F2) and 28% on Ga. A mode can be low because its atoms are heavy, so these shares needn't show which atom is held most loosely.", "At 600 K its phonons are strongly damped. Heat then also shifts their frequencies, which is left out, and can change the value by a third or more.", "A separate calculation of its harmonic spectrum, by frozen waves, found no imaginary mode at its own wavevectors.", "The remaining notes are on the crystal's structure and ground state.", "Without a U, the gap in r²SCAN of a compound with moments on an open d shell can be several times too narrow."]}, "run_times": {"this_property": ["Drawing of randomly displaced supercells: 2 s on 4 vCPUs (AMD EPYC).", "r²SCAN single point, 90 runs (spin-polarised): from 14 s (48 atoms, 12 k-points) to 69 s (80 atoms, 18 k-points) on 16 vCPUs (AMD EPYC), summing to 42 min.", "PBEsol+U single point, 4 runs (16 atoms, spin-polarised): from 9 s (32 k-points, light settings) to 12 s (60 k-points) on 4 vCPUs (AMD EPYC), summing to 41 s.", "PBEsol+U single point (16 atoms, 200 k-points, spin-polarised): 11 s on 16 vCPUs (AMD EPYC).", "PBEsol+U search for the lowest filling of the orbitals, 2 runs (16 atoms, 18 k-points, spin-polarised, light settings): 5 s each on 4 vCPUs (AMD EPYC).", "PBEsol+U relaxation (16 atoms, 60 k-points, spin-polarised, 9 steps): 15 s on 16 vCPUs (AMD EPYC).", "PBEsol+U single point with band energies, 2 runs (16 atoms, 200 k-points, spin-polarised): 13 s (bands at 22 k-points) and 27 s (bands at 190 k-points) on 16 vCPUs (AMD EPYC).", "PBEsol+U DFPT permittivity and Born charges with their ground state (16 atoms, 120 k-points, further k-points of its own for the field's response, spin-polarised): 59 s on 16 vCPUs (AMD EPYC).", "phono3py and FourPhonon, phonon Boltzmann transport with three-phonon scattering and randomly sampled four-phonon processes, after a fit of force constants to given forces (8 atoms, 1,331 three-phonon q-points): 6.8 min on 16 vCPUs (Intel Xeon).", "Together these used 14 vCPU-hours."]}}